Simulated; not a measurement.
{"formula": "AuRhF6", "space_group": "R-3", "property": "phonon spectrum", "method": {"name": "harmonic phonons by finite displacements in r²SCAN", "program": "The DFT code for the forces and phonopy 4.13 for the interpolation, with our own scripts for the force constants and sums", "known_error": "In our tests of r²SCAN on magnetic insulators, mostly with a U, the highest optical frequency at Γ, without any longitudinal shift, was typically 1% from the measured one and at worst 35% (17 crystals), and the entropy, which lacks the spins' part, up to 22% too low (4)."}, "notes": ["The force constants are from frozen waves at 4 distinct wavevectors, on a superlattice that is at least 10 Å across.", "The LO–TO splitting is from Born charges and ε∞ found by perturbation theory with PBEsol+U, on the crystal as relaxed in PBEsol+U, with a U of 2.5 eV on Au and 3.5 eV on Rh, so the longitudinal modes and the highest frequency are less sure than the rest.", "The optical frequencies at Γ are without the shift of the longitudinal modes.", "The sums over the modes are given whether or not the crystal survives to each temperature, and leave out anharmonicity, thermal expansion and the spins' part.", "An instability between the calculated wavevectors could be missed, as could a weak one to a uniform strain.", "The Debye temperature is that of a Debye spectrum with the same mean frequency, and can lie far from the usual one, which rests on the sound waves.", "The dispersion's lines are in the reciprocal axes of the conventional cell, and run from Γ up to the wave that doubles the primitive cell. A point with * is interpolated, which is least sure for the lowest branches, and can make a real mode imaginary. At ζ = 0 the longitudinal modes have their shift for that direction.", "Wavevectors q are in the reciprocal axes of the conventional cell.", "The values leave out spin–orbit coupling.", "The remaining notes are on the crystal's structure and ground state.", "The magnetic orders were compared without spin–orbit coupling, which is strong on Rh, and can change which is lowest.", "r²SCAN can choose the wrong magnetic order, or give one to a crystal that really has none."], "caution": "The crystal's structure or ground state is in some doubt; see the notes after the results.", "structure": {"cell": {"a": 5.013, "c": 14.342}, "sites": [["Au", "3a", 0, 0, 0], ["Rh", "3b", 0, 0, 0.5], ["F", "18f", 0.0126, 0.3225, 0.4212]], "relaxed_in": "r²SCAN", "starting_structure": "a calculated one, made by putting other elements into a structure from the Materials Project or the Crystallography Open Database and relaxing it with the learned potential PET-OMat"}, "values": {"has_imaginary_modes": false, "highest_frequency_cm-1": 556, "optical_frequencies_at_gamma_cm-1": [138, 138, 147, 147, 150, 202, 202, 209, 244, 261, 261, 266, 360, 378, 378, 463, 463, 463, 525, 525, 525], "highest_longitudinal_frequency_at_gamma_cm-1": 556, "frequencies_at_zone_boundary_cm-1": {"q = (0, 1/2, 1)": [60, 62, 79, 95, 119, 144, 147, 159, 164, 217, 219, 232, 256, 266, 283, 352, 377, 388, 443, 466, 486, 526, 530, 538], "q = (1/2, 0, 1/2)": [72, 85, 93, 100, 104, 122, 123, 162, 194, 207, 220, 244, 281, 287, 299, 315, 333, 345, 471, 485, 509, 512, 521, 522], "q = (0, 0, 3/2)": [81, 81, 90, 90, 98, 127, 149, 149, 194, 203, 203, 244, 304, 304, 308, 317, 317, 327, 482, 482, 501, 510, 521, 521]}, "dispersion_cm-1": {"(ζ, 0, 0)": {"ζ = 0": [0, 0, 0, 138, 138, 147, 150, 157, 202, 204, 209, 244, 261, 261, 266, 360, 378, 378, 463, 463, 463, 525, 525, 556], "ζ = 3/8*": [48, 63, 84, 107, 117, 132, 144, 155, 193, 203, 224, 239, 258, 279, 308, 320, 351, 358, 465, 478, 497, 522, 525, 527], "ζ = 3/4*": [48, 77, 93, 101, 121, 130, 140, 147, 188, 203, 219, 244, 255, 300, 308, 317, 329, 373, 457, 484, 496, 519, 523, 530], "ζ = 9/8*": [51, 62, 86, 106, 117, 138, 144, 148, 192, 203, 211, 246, 272, 274, 316, 317, 348, 355, 472, 473, 493, 522, 525, 527], "ζ = 3/2": [60, 62, 79, 95, 119, 144, 147, 159, 164, 217, 219, 232, 256, 266, 283, 352, 377, 388, 443, 466, 486, 526, 530, 538]}, "(ζ, ζ, 0)": {"ζ = 0": [0, 0, 0, 138, 138, 147, 150, 157, 202, 204, 209, 244, 261, 261, 266, 360, 378, 378, 463, 463, 463, 525, 525, 556], "ζ = 1/6*": [25, 60, 66, 111, 127, 143, 146, 157, 192, 204, 222, 240, 252, 280, 295, 336, 350, 368, 464, 473, 489, 523, 526, 536], "ζ = 1/4*": [42, 76, 91, 99, 118, 131, 140, 148, 191, 211, 223, 241, 247, 288, 312, 321, 336, 366, 463, 477, 504, 519, 522, 529], "ζ = 1/3*": [59, 74, 79, 114, 118, 122, 139, 145, 186, 218, 223, 234, 253, 281, 298, 331, 353, 370, 459, 474, 495, 523, 525, 532], "ζ = 1/2": [60, 62, 79, 95, 119, 144, 147, 159, 164, 217, 219, 232, 256, 266, 283, 352, 377, 388, 443, 466, 486, 526, 530, 538]}, "(0, 0, ζ)": {"ζ = 0": [0, 0, 0, 138, 138, 147, 147, 160, 202, 202, 209, 247, 261, 261, 266, 361, 378, 378, 463, 463, 463, 525, 525, 554], "ζ = 3/8*": [23, 23, 30, 132, 132, 149, 149, 157, 202, 202, 207, 246, 265, 265, 270, 358, 371, 371, 465, 466, 466, 525, 525, 550], "ζ = 3/4*": [45, 45, 59, 120, 120, 148, 150, 150, 202, 202, 202, 245, 276, 276, 281, 350, 353, 353, 473, 473, 474, 524, 524, 540], "ζ = 9/8*": [66, 66, 84, 104, 104, 136, 149, 149, 197, 203, 203, 245, 290, 290, 297, 332, 332, 337, 479, 479, 488, 522, 522, 524], "ζ = 3/2": [81, 81, 90, 90, 98, 127, 149, 149, 194, 203, 203, 244, 304, 304, 308, 317, 317, 327, 482, 482, 501, 510, 521, 521]}}, "density_of_states": {"bin_width_cm-1": 40, "percent_of_modes": [1, 9, 9, 15, 4, 10, 9, 6, 7, 5, 0, 8, 6, 11]}, "mean_frequency_cm-1": 275, "mean_frequency_by_element_cm-1": {"Au": 122, "Rh": 262, "F": 303}, "debye_temperature_of_the_mean_frequency_K": 527, "widest_gap_cm-1": 55, "branch_groups": [{"branches": 18, "range_cm-1": [0, 388], "kinetic_energy_percent": {"F": 72, "Au": 17, "Rh": 12}}, {"branches": 6, "range_cm-1": [443, 556], "kinetic_energy_percent": {"F": 84, "Rh": 15}}], "zero_point_energy_meV_per_atom": 51.1, "vibrational_free_energy_meV_per_atom": {"50 K": 51, "100 K": 48, "200 K": 35, "298 K": 13, "600 K": -92, "1000 K": -290}, "vibrational_entropy_J_per_K_mol_atoms": {"50 K": 2.4, "100 K": 7.5, "200 K": 17.4, "298 K": 25.1, "600 K": 41.0, "1000 K": 53.4}, "isochoric_heat_capacity_J_per_K_mol_atoms": {"50 K": 4.6, "100 K": 10.5, "200 K": 17.8, "298 K": 21.0, "600 K": 23.8, "1000 K": 24.5}, "isochoric_specific_heat_at_298_K_J_per_g_K": 0.406, "mean_on_site_force_constant_N_per_m": {"Au": 261, "Rh": 606, "F": 126}, "rms_displacement_along_one_axis_at_298_K_Å": {"Au": 0.09, "Rh": 0.087, "F": 0.122}, "rms_displacement_along_one_axis_at_0_K_Å": {"Au": 0.032, "Rh": 0.034, "F": 0.064}, "rms_displacement_by_axis_at_298_K_Å": {"Au": {"c": 0.089, "perpendicular to c": 0.091}, "Rh": {"c": 0.085, "perpendicular to c": 0.088}, "F": {"c": 0.131, "perpendicular to c": 0.117}}}, "ground_state": {"method": "r²SCAN", "program": "dft", "energy_above_hull_meV_per_atom": 51, "magnetic_order": "ferromagnetic"}, "notes_on_the_results": {"notes": ["The zone's boundary is listed only where a wave doubles the cell. The softest mode there has 56% of its kinetic energy on Au, 23% on Rh and 20% on F, and moves the atoms mostly perpendicular to c.", "The forces are those of its calculated ferromagnetic order at 0 K.", "The remaining notes are on the crystal's structure and ground state.", "Without a U, the gap in r²SCAN of a compound with moments on an open d shell can be several times too narrow."]}, "run_times": {"this_property": ["r²SCAN single point (8 atoms, 8×8×8 k-mesh, spin-polarised): 17 s on 4 vCPUs (AMD EPYC).", "r²SCAN single point, 42 runs (spin-polarised): from 11 s (8 atoms, 8×8×8 k-mesh) to 79 s (16 atoms, 256 k-points) on 16 vCPUs, summing to 24 min.", "PBEsol+U single point, 3 runs (8 atoms, spin-polarised): from 4 s (98 k-points) to 17 s (432 k-points) on 4 vCPUs, summing to 29 s.", "PBEsol+U relaxation (8 atoms, 200 k-points, spin-polarised, 5 steps): 26 s on 4 vCPUs (Intel Xeon).", "PBEsol+U single point with band energies (8 atoms, 432 k-points, bands at 248 k-points, spin-polarised): 10 s on 16 vCPUs (AMD EPYC).", "PBEsol+U single point with band energies, 2 runs (8 atoms, 432 k-points, spin-polarised): 18 s (bands at 15 k-points) and 23 s (bands at 41 k-points) on 4 vCPUs (Intel Xeon).", "PBEsol+U DFPT permittivity and Born charges with their ground state (8 atoms, 6×6×6 k-mesh, further k-points of its own for the field's response, spin-polarised): 18 s on 16 vCPUs (AMD EPYC).", "phonopy, phonon spectrum and thermal properties from given force constants (8 atoms): 3 s on 4 vCPUs (AMD EPYC).", "phonopy, phonon density of states from given force constants (8 atoms): 2 s on 4 vCPUs (AMD EPYC).", "phonopy, phonon dispersion from given force constants (8 atoms): 1 s on 4 vCPUs (AMD EPYC).", "Together these used 6.6 vCPU-hours."]}}